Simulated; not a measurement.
{"formula": "Fe2GeO4", "space_group": "I4_1/a", "property": "Bader charges", "method": {"name": "r²SCAN+U (U = 2.5 eV on Fe), with Bader's analysis of the density", "program": "our DFT code", "known_error": "In our tests on over 100 crystals, our DFT code's and VASP's mean charges of an element differed by 0.01 e in the median, and by about 0.3 e at most, in perchlorates, where our DFT code's match a calculation with all the electrons."}, "notes": ["A Bader charge is not an oxidation state: in a salt it's usually smaller, and in an alloy it also counts how the atoms share the space.", "Our own script averages the atoms' charges, and gives any maximum of the density on a bond between two like atoms of a non-metal or metalloid to those atoms.", "The remaining notes are on the crystal's structure and ground state.", "In our tests on oxides, the gap in r²SCAN with a U missed measured ones by 0.5 eV on average, and was about as often too wide as too narrow.", "r²SCAN+U can choose the wrong magnetic order, or give one to a crystal that really has none.", "With a U, an order of the d orbitals can distort a crystal far more than it really does."], "caution": "The crystal's structure or ground state is in some doubt; see the notes after the results.", "values": {"mean_charges_e": {"Fe": 1.48, "Ge": 2.42, "O": -1.35}, "mean_basin_volumes_Å3": {"Fe": 9.0, "Ge": 7.9, "O": 12.3}}, "structure": {"origin_choice": 2, "cell": {"a": 5.952, "c": 8.469}, "sites": [["Fe", "8c", 0, 0, 0], ["Ge", "4b", 0, 0.25, 0.625], ["O", "16f", 0.0054, 0.0062, 0.7462]], "relaxed_in": "r²SCAN+U (U = 2.5 eV on Fe)", "starting_structure": "a measured one from the Crystallography Open Database"}, "ground_state": {"method": "r²SCAN+U", "program": "our DFT code", "energy_above_hull_meV_per_atom": 0, "magnetic_order": "antiferromagnetic"}, "notes_on_the_results": {"notes": ["The remaining notes are on the crystal's structure and ground state.", "The crystal's structure is within 0.1 Å of space group Fd-3m.", "The crystal's relaxation began in space group Fd-3m with 14 atoms in the primitive cell, and didn't keep that symmetry.", "Learned potentials relaxed some other structures of this formula and put them higher, and DFT didn't calculate them, so one may still be lower.", "The lowest calculated mixture of competing phases rests on the fitted energy of Fe, with which that metal's compounds are usually off by 0.1 eV for each of its atoms, and seldom by over 0.3. Alloys and other metal-rich compounds of Fe are left out in r²SCAN+U, and one of them might lower the mixture."]}, "run_times": {"this_property": ["Our DFT code, r²SCAN+U single point with Bader charges (28 atoms, 216 k-points, spin-polarised): 3.6 min on 16 vCPUs (Intel Xeon)."]}}